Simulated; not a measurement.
{"fragment": "SiHCl3", "formula": "SiHCl3", "face": "NiSi(010)", "about": "Part of a network of reactions for the thermal atomic layer deposition of NiSi on itself. The slab was cut from the crystal at rev-vdW-DF2's lattice (a = 5.156, b = 3.364, c = 5.600 Å), and is 6.7 Å thick, with its lowest 40% of atoms held and Ni and Si outermost. In rev-vdW-DF2 its surface energy is 16% above that of the lowest face that was tried, (111), at chemical potentials midway between those of the film's equilibria with its two neighbouring solids. In rev-vdW-DF2's tests of this slab with Cl, CO and an adatom, a finer k-mesh than the energies' moved an energy of adsorption by up to 0.01 eV (0.9%), a wider cell (where the site was the same) by 0.05 eV (3.9%), and more held layers by 0.03 eV (2.3%), where the percentages are of those energies' mean size. Large adsorbates in the wide cell also shift the top atoms sideways, by up to 0.5 Å, which those tests don't cover. ", "method": "Plane-wave PAW DFT. rev-vdW-DF2 made the structures and vibrations, from starts that learned potentials proposed, and r²SCAN+rVV10, optB88-vdW and RPBE are single points on those structures. optB88-vdW is close kin to rev-vdW-DF2, so their agreement shows little, and RPBE has no dispersion, so it binds large fragments too weakly. A star marks what is adsorbed. Each fragment is alone in its cell on a clean face, where a film that grows is crowded and rough. Energies are electronic, with no zero-point energy unless they say so. The slab is Ni40Si40, with its lowest 32 atoms held, in a cell of 1.16 nm² by 25 Å, with a dipole correction. Its k-mesh is 2×2 shifted for structures and 3×3 shifted for energies, which are extrapolated from a Gaussian smearing of 0.2 eV. Each energy had a search for lower electronic states. rev-vdW-DF2's also tested for a magnet, and the other methods have spin only where it found one. Free molecules and solids were relaxed in rev-vdW-DF2 too, in cells and meshes of their own, and each method has one cutoff for them and the slab. Atoms count as bonded within 1.22 times the sum of their covalent radii plus 0.1 Å, and hollows of different stacking aren't told apart. Wavenumbers are with the slab held still, so by the reduced mass the stretch of a bond to one of its atoms is too low, by up to about half where that atom is much the lighter.", "search": "The learned potential PET-MAD relaxed 112 starts, which were made by bringing the free molecule down onto the face, and as that could put its centre on the slab, 48 more that were docked. It then tried 64 changes to the lowest. Another learned potential relaxed 144 more starts. DFT relaxed 6 of the proposed structures. Its state came from none of those searches' starts, but from a second search or a saddle's descent.", "known_errors": ["Against 9 binding energies of H, O and small molecules on Ru, Rh and Ir, derived from measurements, the mean absolute error was 0.33 eV (29% of the mean size) in rev-vdW-DF2, 0.49 (43%) in r²SCAN+rVV10, 0.33 (29%) in optB88-vdW and 0.29 (25%) in RPBE. In rev-vdW-DF2, all of them were too strong. RPBE's error is mostly that of NH₃ and two alkanes, which it binds too weakly or not at all. In rev-vdW-DF2, 7 differences between them of over 0.2 eV (0.61 on average) were 25% off, and 100% had the right sign. So rev-vdW-DF2 missed our pass mark (0.2 eV and 25%, with differences under 50% off and 85% right in sign). Trends between faces are barely tested. No measured case had a halogen, a precursor or a large ligand, or was on Mo or a compound.", "A random 75 early fragments were searched again, about three times as hard and from another seed. In rev-vdW-DF2 that found a state over 0.1 eV lower (3% of a mean formation energy) in 6 of them, by at most 0.8 eV. The larger ones among them had had about 50 to 65 starts on PET-MAD, where later ones have 112."], "adsorption_energy_eV": {"reaction": "SiHCl3(g) → SiHCl3*", "rev-vdW-DF2": -1.02, "r²SCAN+rVV10": -1.24, "optB88-vdW": -0.98, "RPBE": 0.14, "range": "1.38 eV, 163% of their mean size (0.26 eV without RPBE)", "signs": "differ, but only by RPBE's"}, "formation_energy_eV": {"reaction": "3 HCl(g) + SiH4(g) → SiHCl3* + 3 H2(g)", "rev-vdW-DF2": -3.44, "r²SCAN+rVV10": -3.78, "optB88-vdW": -3.48, "RPBE": -2.0, "range": "1.78 eV, 56% of their mean size (0.34 eV without RPBE)", "signs": "agree"}, "desorption": {"about": "Whole, by detailed balance with an ideal gas, assuming that every collision sticks with no barrier, on 15 sites a nm². It may react sooner. The adsorbate's atoms vibrate harmonically on a rigid slab, with imaginary modes and those under 50 cm⁻¹ raised to that, which understates the entropy of what is loosely bound.", "°C": [200, 300, 400], "rev-vdW-DF2_zero_point_change_on_adsorbing_eV": -0.03, "free_energy_of_adsorption_at_10_Pa_eV": {"rev-vdW-DF2": [0.26, 0.52, 0.78], "r²SCAN+rVV10": [0.04, 0.3, 0.56], "optB88-vdW": [0.3, 0.56, 0.82]}, "log10_rate_constant_per_s": {"rev-vdW-DF2": [6.6, 8.4, 9.6], "r²SCAN+rVV10": [4.2, 6.4, 7.9], "optB88-vdW": [7.0, 8.7, 9.9], "range": [2.8, 2.3, 2.0]}, "unbound_at_this_structure_or_too_weakly_bound_for_a_rate_in": ["RPBE"]}, "in_rev-vdW-DF2": {"bonded": "Cl to 1 Ni (×2); Si to 1 Si; H to 1 Si", "bonds_to_the_slab_Å": {"Cl1–Ni(s)": [2.38], "Si2–Si(s)": [2.37], "H3–Si(s)": [1.64], "Cl4–Ni(s)": [2.29]}, "own_bonds_Å": {"Cl1–Si2": 2.28, "Si2–H3": 1.74, "Si2–Cl4": 2.29, "Si2–Cl5": 2.08}, "bader_charge_e": -0.93, "bader_charges_e": {"Cl1": -0.63, "Si2": 1.66, "H3": -0.63, "Cl4": -0.62, "Cl5": -0.71}, "work_function_eV": {"clean": 5.01, "with_it": 5.24}, "d_band_centre_of_the_bonded_atoms_when_clean_eV": -1.77, "largest_move_of_a_slab_atom_Å": 0.27, "wavenumbers_cm-1": "45 74 80 99 136 146 201 222 242 308 328 516 820 955 1370", "poses_and_their_eV_above_it_on_the_structures_mesh": [["Cl to 1 Ni (×2); Si to 1 Si; H to 1 Si", 0.0], ["Si to 1 Ni; H to 1 Ni; Cl to 1 Ni", 0.29], ["Si to 2 Ni; H to 1 Ni; Cl to 1 Ni", 0.32], ["no bond to the slab", 0.57]], "structure_Å": "Cl1 0.00 0.00 2.30; Si2 -1.53 1.67 2.02; H3 -2.36 0.27 1.41; Cl4 -3.69 2.39 2.17; Cl5 -1.05 2.53 3.85; Ni(s) 0.65 -0.65 0.10; Si(s) -0.77 2.69 0.03; Si(s) -3.04 0.17 -0.08; Ni(s) -4.55 1.91 0.10"}, "doubts": ["Some of these results are doubtful; see the notes after them."], "notes_on_the_results": {"doubts": ["In DFT 1 of its 6 starts didn't stay whole, and the lowest of those became SiCl3* + H*, so this minimum may be a high and short-lived one, whose energy is no guide to how strongly the face binds it."]}, "run_times": ["a search for a fragment's poses with the learned potential PET-MAD (85 atoms): 927 s on 16 vCPUs (Intel Xeon).", "relaxations with a learned potential, and not DFT (85 atoms): 20 s on one shared H100.", "rev-vdW-DF2 relaxation of a slab, 7 runs (80 to 85 atoms): 26 to 334 s each on 16 vCPUs (AMD EPYC, Intel Xeon).", "rev-vdW-DF2 single point on a slab, with a search for lower electronic states, 3 runs (80 to 85 atoms): 38 to 545 s each on 16 vCPUs (Intel Xeon).", "r²SCAN+rVV10 single point on a slab, with a search for lower electronic states, 2 runs (80 to 85 atoms): 464 to 477 s each on 16 vCPUs (Intel Xeon).", "optB88-vdW single point on a slab, with a search for lower electronic states, 2 runs (80 to 85 atoms): 35 to 51 s each on 16 vCPUs (AMD EPYC).", "RPBE single point on a slab, with a search for lower electronic states, 2 runs (80 to 85 atoms): 28 to 39 s each on 16 vCPUs (AMD EPYC).", "rev-vdW-DF2 force constants of an adsorbate by finite differences in the DFT code (85 atoms): 485 s on 16 vCPUs (AMD EPYC)."]}